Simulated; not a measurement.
{"formula": "SrMgNiH4", "space_group": "P2_13", "property": "large polarons", "method": {"name": "r²SCAN, by Fröhlich's model and Feynman's solution of it, from the band masses, the Born charges and the vibrations at Γ", "program": "dft", "known_error": "In our tests on six simple semiconductors and halides, the electrons' coupling lay within 20% of the value that follows from measurements in five (listed by Devreese, arXiv:cond-mat/0004497) and was half of it in CuCl (whose measured phonon we took from memory), and holes, edges of d or f bands and compounds of Pb, Bi or Po weren't tested."}, "notes": ["Masses are in electron masses, at the polar phonons' energy from each band edge, and α is the Fröhlich coupling. The model leaves out short-range forces, which can trap a carrier whatever its α.", "The remaining notes are on the crystal's structure and ground state.", "The gap in r²SCAN is typically 20 to 30% too narrow, by our tests."], "caution": "Some of these results are doubtful; see the notes after them.", "structure": {"cell": {"a": 6.873}, "sites": [["Sr", "4a", 0.337, 0.337, 0.337], ["Mg", "4a", 0.652, 0.652, 0.652], ["Ni", "4a", 0.0612, 0.0612, 0.0612], ["H", "4a", 0.9279, 0.9279, 0.9279], ["H", "12b", 0.0398, 0.5816, 0.2337]], "relaxed_in": "r²SCAN", "starting_structure": "a measured one, of the deuterated compound, from the Crystallography Open Database"}, "values": {"electron_frohlich_coupling": 2.67, "electron_polaron_binding_meV": 95, "electron_polaron_mass_m_e": 3.0, "hole_frohlich_coupling": 3.32, "hole_polaron_binding_meV": 119, "hole_polaron_mass_m_e": 5.0, "mean_longitudinal_polar_phonon_meV": 34}, "ground_state": {"method": "r²SCAN", "program": "dft", "energy_above_hull_meV_per_atom": 0, "magnetic_order": "none"}, "notes_on_the_results": {"notes": ["ε∞ is 6.35 and ε₀ is 17.4, and 1/ε∞ − 1/ε₀, as a mean over directions, is 0.0999. The longitudinal polar modes that screen most lie between 11 and 102 meV. One mean stands for them only roughly.", "Electrons, at X: the conductivity mass is 1.5, and α uses ⟨√m⟩² = 1.5, over 2 bands. Summed over the polar modes, α is 2.67, and with a mean phonon of 34 meV the length √(ħ/2mω) is 8.5 Å. The polaron is bound by 95.0 meV, and its mass is 3.0. With the band's anisotropy, the coupling is taken to add to the polaron's mass as α = 3.34 would in a round band. The bands' mixing, which is left out, would make the polaron heavier. By direction and band, the masses run from about 0.65 to 6.3 or more, so one mass stands for them only roughly.", "Holes, at M: the conductivity mass is 2.2, and α uses ⟨√m⟩² = 2.4, over 2 bands. Summed over the polar modes, α is 3.32, and with a mean phonon of 34 meV the length √(ħ/2mω) is 6.9 Å. The polaron is bound by 119 meV, and its mass is 5.0. The bands' mixing, which is left out, would make the polaron heavier. By direction and band, the masses run from about 0.68 to 7.7 or more, so one mass stands for them only roughly."]}, "run_times": {"this_property": ["r²SCAN DFPT Γ-point phonons, permittivity and Born charges with their ground state (28 atoms, 54 k-points, further k-points of its own for the field's response): 38 s on 16 vCPUs (AMD EPYC).", "r²SCAN single point with band energies, 2 runs (28 atoms, 32 k-points, bands at 56 k-points): 12 to 15 s each on 16 vCPUs (AMD EPYC).", "Together these used 17 vCPU-minutes."]}}